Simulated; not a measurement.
{"formula": "LaTiO3", "space_group": "Pm-3m", "property": "a calculation that gave no result", "of": {"calculation": "the phonons' Boltzmann equation", "settings": {"functional": "r2SCAN+U", "temperature": 300, "grain": 100}}, "method": {"name": "the phonons' Boltzmann equation, for the crystal as relaxed in r²SCAN+U (U = 1.4 eV on Ti)", "program": "dft"}, "notes": ["Those differ slightly, which adds to the error of any difference between the runs, and can by itself fail a check.", "The remaining notes are on the crystal's structure and ground state.", "A real form can lie above another if it is made at high pressure or temperature. DFT can also misrank two forms, as r²SCAN puts rutile above anatase, and hcp Co above bcc.", "r²SCAN+U can choose the wrong magnetic order, or give one to a crystal that really has none.", "A U can give moments to a compound with one d electron that really has none, as it does the metal SrVO₃, and VO₂, whose ions really pair."], "caution": "Some of these results are doubtful; see the notes after them.", "structure": {"cell": {"a": 3.946}, "sites": [["La", "1a", 0, 0, 0], ["Ti", "1b", 0.5, 0.5, 0.5], ["O", "3c", 0, 0.5, 0.5]], "relaxed_in": "r²SCAN+U (U = 1.4 eV on Ti)", "starting_structure": "a calculated one from the Materials Project"}, "ground_state": {"method": "r²SCAN+U", "program": "dft", "energy_above_hull_meV_per_atom": 107, "magnetic_order": "ferromagnetic", "kind_of_order_is_decided_in_this_method": false}, "notes_on_the_results": {"notes": ["The conductivity isn't settled, since the fitted force constants miss the harmonic forces by 10.8%, where the limit is 5%. That is a failure of the fit, which in a magnet or a metal can come of the electrons changing their state as the atoms move.", "The remaining notes are on the crystal's structure and ground state.", "The crystal lies 107 meV per atom above another structure of this formula, a measured one (COD 1532652) in space group Pnma.", "The magnetic order is undecided, since the lowest states are too close to rank with confidence.", "The crystal comes out as a metal with its U, which suits insulators: a U favours moments, and an order of charges or orbitals that would open a gap can be missed."]}, "run_times": {"this_calculation": ["Drawing of randomly displaced supercells: 1 s on 4 vCPUs (Intel Xeon).", "r²SCAN+U single point, 76 runs (spin-polarised): from 31 s (20 atoms, 4×4×4 k-mesh) to 6.0 min (30 atoms, 60 k-points) on 16 vCPUs (AMD EPYC), summing to 1.7 h.", "r²SCAN+U single point, 2 runs (60 k-points, spin-polarised): 3.4 min (30 atoms) and 10 min (25 atoms) on 16 vCPUs (AMD EPYC).", "phono3py, harmonic phonons, after a fit of force constants to given forces (5 atoms, 2,197 q-points): 6 s on 16 vCPUs (Intel Xeon).", "Together these used 30 vCPU-hours."]}}